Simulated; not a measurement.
{"formula": "Ca3Mg9Ag2", "space_group": "Immm", "property": "plasma frequency and Fermi velocity", "method": {"name": "r²SCAN", "program": "The DFT code and BoltzTraP2 26.3.1", "known_error": "In our tests on 28 metals, its plasma frequencies missed the measured ones by 13% in the median and were mostly too high, most of all in the magnets Fe and FeSn, at 1.7 and 2.6 times the measured."}, "notes": ["BoltzTraP2 interpolated the bands from 14450 irreducible k-points. The sums over the Fermi surface are at 300 K, without spin–orbit coupling. The plasma frequency is Drude's, unscreened. All electrons are taken to have one mean free path λ, which isn't calculated. Correlations that make electrons heavier are left out."], "values": {"plasma_frequency_eV": 5.07, "rms_fermi_velocity_1e5_m_per_s": 6.76, "resistivity_times_mean_free_path_1e-16_ohm_m2": 13.9, "lowest_plasma_frequency_eV": 4.83, "highest_plasma_frequency_eV": 5.3, "resistivity_times_mean_free_path_along_best_axis_1e-16_ohm_m2": 13.3, "resistivity_times_mean_free_path_along_worst_axis_1e-16_ohm_m2": 14.8}, "structure": {"cell": {"a": 4.959, "b": 11.358, "c": 12.549}, "sites": [["Ca", "2a", 0, 0, 0], ["Ca", "4i", 0, 0, 0.2972], ["Mg", "2d", 0.5, 0, 0.5], ["Mg", "8l", 0, 0.2791, 0.1299], ["Mg", "8l", 0, 0.3647, 0.3668], ["Ag", "4h", 0, 0.1612, 0.5]], "relaxed_in": "r²SCAN", "starting_structure": "a calculated one from the Alexandria database"}, "ground_state": {"method": "r²SCAN", "program": "dft", "energy_above_hull_meV_per_atom": 84, "magnetic_order": "none"}, "notes_on_the_results": {"notes": ["The plasma frequency is 5.30 eV along c, 5.09 along a and 4.83 along b, with a root mean square of 5.07. On their own k-mesh, these sums have 0.54 states per eV and atom at the Fermi level.", "The resistivity times λ is 13.3 × 10⁻¹⁶ Ω m² along c, 13.6 along a and 14.8 along b, with a harmonic mean of 13.9."]}, "run_times": {"this_property": ["r²SCAN single point with band energies, 27 runs (14 atoms, 144 k-points): from 8 s (bands at 44 k-points) to 2.2 min (bands at 1,314 k-points) on 16 vCPUs, summing to 26 min.", "BoltzTraP2, band interpolation and Boltzmann transport, 5 runs (14 atoms): from 4 s (9 bands, 44 irreducible k-points) to 21 s (10 bands, 1,781 irreducible k-points) on 4 vCPUs (AMD EPYC), summing to 48 s.", "BoltzTraP2, band interpolation and Boltzmann transport, 2 runs (14 atoms, 10 bands): 83 s (5,040 irreducible k-points) and 14 min (14,450 irreducible k-points) on 32 vCPUs.", "Together these used 15 vCPU-hours."]}}